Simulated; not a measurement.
{"series": "Selective deposition: GeCl₄ [germanium tetrachloride], with no inhibitor, on two surfaces. The first is bare Si(100), with buckled dimers (p(2×2)), and the second is each member in turn", "what_changes": "the second surface", "about": "These values are gathered from the members' own records, and the series may have further members that aren't given here. A pair of members is compared in the methods that have both. The methods disagree on it if two put it in opposite orders, each by more than any stated margin, and it's otherwise too close to tell if one is within that margin. Signs are counted likewise. A percentage is null where the mean size is within the margin. Agreement between methods doesn't show that they're right.", "quantities": [{"quantity": "log₁₀ of the precursor's uptake on the first surface over that on the second, at 250 °C", "methods_and_checks": ["Plane-wave PAW DFT, on periodic slabs. Learned potentials quenched any glass and proposed the poses and paths, and r²SCAN+rVV10 refined the lowest, so it gives the structures, bond lengths and charges. The other functionals' energies are single points on those structures, with hybrids only where the slab has a gap. A lower pose or path may exist, and only a few sorts of first reaction were searched. Rates are by transition-state theory, with the precursor at 10 Pa, and some vibrations only estimated. They can't exceed the collisions, so methods that reach that limit agree whatever their barriers. The precursor's uptake is how often an empty site gains it for at least a second. Where the bound molecule stays that long, every collision is assumed to count, less any that a calculated saddle before that state turns back. Otherwise it's the collisions times the chance of its likeliest reaction that leaves its central atom there. It has a range where a product can fall back or carry that atom off, or where the whole molecule, if it ignored its neighbours, would fill most sites but leaves within a second, as the further step that uses that state up takes a second or no time. Where r²SCAN+rVV10 has a by-product leave within that second, its calculated exit is the further step, and gives no range. A method that gives a member such a range has no value for it, so the tallies leave it out, and can overstate the agreement. An H that splits off on a metal is assumed not to return. rev-vdW-DF2 and optB88-vdW are close kin, so their agreement shows little. A star marks what is bound to the surface, and ·H a molecule or ligand that has taken up a hydrogen. This method's transition states missed our check against measurements: r²SCAN+rVV10 put 18 of 19, mostly of small molecules on silicon and metals, lower against the gas than experiments do, and was off by 0.38 eV on average (76% of their mean size, or 3.7 decades in a rate at 250 °C), and rev-vdW-DF2 by 0.30 eV (59%). A second check judged r²SCAN+rVV10's mean errors by pass marks that we fixed beforehand. Its measurements are mostly of small molecules, and its desorptions mostly of weakly bound ones, near 200 K. The 55 free-energy barriers to desorption from metals were 22% off, mostly too high, which passes, but is no better than guessing one value for all (rev-vdW-DF2 was 30% off, mostly too low, and misses). Without Au and Ag r²SCAN+rVV10's error is 32%, which would miss. The 31 on bare oxides and graphite were 18% off, which passes (rev-vdW-DF2 was 29% off, and misses). The 20 prefactors of desorption were 1.5 decades off, mostly too high, which only just passes, but is no better than guessing one value for all. The 16 free-energy barriers to a first reaction on metals were 26% off, mostly too low, which misses (rev-vdW-DF2 was 26% off, mostly too low, and misses). The 14 free-energy barriers to a layer's decomposition on metals were 51% off, mostly too high, which misses, and is no better than guessing one value for all (rev-vdW-DF2 was 50% off, and misses). The worst was four times too high, in a perfect layer that left its fragments no free site, and 3 more layers gave no value. The 10 chances that a precursor reacts at a collision were 4.2 decades off, too high in 8, which misses, and is no better than guessing one value for all (rev-vdW-DF2 was 4.0 decades off, too high in 8, and misses). About half of those references are our estimates from the dose that saturates a face, whereas the calculation is for its best site. The 12 chances that H₂ or CH₄ reacts at a collision with a metal were 1.6 decades off, too high in 12, which passes (rev-vdW-DF2 was 1.0 decades off, too high in 10, and passes). The 43 full layers' densities were 27% off, which misses. On metals the outcome was right for 42 of 43 molecules that react on heating, and 18 of 27 that leave whole, which misses. Another 5 of its slowest cases hadn't ended. No rate was checked for a precursor of Mo, Ru or Hf, on a native oxide, or for any precursor on a layer. Such calculations failed our test of whether they predict a measured selectivity. A kinetic rule, which we fixed beforehand, turned their energies into a call of growth on one surface, on the other, or with no selectivity. It was right for 22 of 50 published cases (44%), where always saying “no selectivity” is right for 25. Of the 25 selective cases it got 6 and had 3 backwards, and it called 9 of the other 25 selective. Where all the functionals agreed it was right for 19 of 38. On 24 further cases it got 11, as does that same guess. This tests the slabs, the energies and that rule together, and says nothing of any one energy's accuracy. The simpler comparisons of rates that are given here weren't tested themselves, and neither they nor the methods' agreement should be read as a forecast of whether or where a film grows. Each surface is one small, ideal patch, which is taken to stay as it is. A rate is that of the most reactive site that was found, however scarce, so a face with few such sites can seem as reactive as one with many. Steps, grain boundaries, dirt, later reactions, the precursor's decomposition in the gas and the growth of nuclei are left out, so a ratio of first steps' rates isn't a film's selectivity."], "members": [{"member": "amorphous Al₂O₃ with 7.2 OH per nm²", "note": "By r²SCAN+rVV10, on bare Si the precursor is taken up by reacting (GeCl₄ → GeCl₃* + Cl*), at about 10^3 s⁻¹. On Al₂O₃ the precursor is taken up by reacting (O–H* + GeCl₄ → O–GeCl₃* + HCl), at about 10^4 s⁻¹. On Al₂O₃ part of that reaction's way has no calculated top, so the rate may be too high. Its calculated uptake is at least tenfold faster on Al₂O₃ by r²SCAN+rVV10, but within tenfold on the two by rev-vdW-DF2, optB88-vdW and HSE06-D3(BJ). It's over 1 s⁻¹ on both by all 4 methods. Its binding on bare Si has these doubts. The search for poses also met a reacted state (GeCl₄ → GeCl₂* + Cl* + Cl*) at about -4.9 eV in r²SCAN+rVV10, below the bound molecule and every product on the surface that is given. No path to it is given, so the molecule may be held more firmly than these values and rates suggest. Scissions were searched for within a row of dimers. One across the trough between two rows is given only if a pose fell that way, and its top might be lower, as one molecule's was by 0.25 eV. Its reaction on bare Si has these doubts. Another proposed path, which might be lower, came to nothing in DFT. Its binding on Al₂O₃ has these doubts. One of the face's protons moved to, or well towards, another atom under the bound molecule. The binding includes that, and no barrier to it was searched for. Its reaction on Al₂O₃ has these doubts. ", "r²SCAN+rVV10": -1.0, "rev-vdW-DF2": -0.4, "optB88-vdW": -0.2, "HSE06-D3(BJ)": -0.1}, {"member": "amorphous SiO₂ with 4.1 OH per nm²", "note": "By r²SCAN+rVV10, on bare Si the precursor is taken up by reacting (GeCl₄ → GeCl₃* + Cl*), at about 10^3 s⁻¹. On SiO₂ the precursor is taken up by reacting (O–H* + GeCl₄ → O–GeCl₃* + HCl), at about 10^-4 s⁻¹. On SiO₂ part of that reaction's way has no calculated top, so the rate may be too high. Its calculated uptake is at least tenfold faster on bare Si by all 4 methods. Its binding on bare Si has these doubts. The search for poses also met a reacted state (GeCl₄ → GeCl₂* + Cl* + Cl*) at about -4.9 eV in r²SCAN+rVV10, below the bound molecule and every product on the surface that is given. No path to it is given, so the molecule may be held more firmly than these values and rates suggest. Scissions were searched for within a row of dimers. One across the trough between two rows is given only if a pose fell that way, and its top might be lower, as one molecule's was by 0.25 eV. Its reaction on bare Si has these doubts. Another proposed path, which might be lower, came to nothing in DFT. Its reaction on SiO₂ has these doubts. ", "r²SCAN+rVV10": 7.1, "rev-vdW-DF2": 8.1, "optB88-vdW": 7.6, "HSE06-D3(BJ)": 8.3}, {"member": "amorphous Si₂N₂O with 1.7 NH₂, 3.4 OH and 3.4 NH per nm²", "note": "By r²SCAN+rVV10, on bare Si the precursor is taken up by reacting (GeCl₄ → GeCl₃* + Cl*), at about 10^3 s⁻¹. On Si₂N₂O the precursor is taken up by reacting (N–H* + GeCl₄ → N–GeCl₃* + HCl), at about 10^-1 s⁻¹. Its calculated uptake is at least tenfold faster on bare Si by all 4 methods. Its binding on bare Si has these doubts. The search for poses also met a reacted state (GeCl₄ → GeCl₂* + Cl* + Cl*) at about -4.9 eV in r²SCAN+rVV10, below the bound molecule and every product on the surface that is given. No path to it is given, so the molecule may be held more firmly than these values and rates suggest. Scissions were searched for within a row of dimers. One across the trough between two rows is given only if a pose fell that way, and its top might be lower, as one molecule's was by 0.25 eV. Its reaction on bare Si has these doubts. Another proposed path, which might be lower, came to nothing in DFT. Its binding on Si₂N₂O has these doubts. One of the face's protons moved to, or well towards, another atom under the bound molecule. The binding includes that, and no barrier to it was searched for.", "r²SCAN+rVV10": 4.4, "rev-vdW-DF2": 5.2, "optB88-vdW": 4.5, "HSE06-D3(BJ)": 4.4}, {"member": "amorphous Si₃N₄ with 4.3 NH₂ and 4.3 NH per nm²", "note": "By r²SCAN+rVV10, on bare Si the precursor is taken up by reacting (GeCl₄ → GeCl₃* + Cl*), at about 10^3 s⁻¹. On Si₃N₄ the precursor is taken up by reacting (N–H* + GeCl₄ → N–GeCl₃* + HCl), at about 10^2 s⁻¹. Its calculated uptake is at least tenfold faster on bare Si by r²SCAN+rVV10, rev-vdW-DF2 and optB88-vdW, but within tenfold on the two by HSE06-D3(BJ). It's over 1 s⁻¹ on both by all 4 methods. Its binding on bare Si has these doubts. The search for poses also met a reacted state (GeCl₄ → GeCl₂* + Cl* + Cl*) at about -4.9 eV in r²SCAN+rVV10, below the bound molecule and every product on the surface that is given. No path to it is given, so the molecule may be held more firmly than these values and rates suggest. Scissions were searched for within a row of dimers. One across the trough between two rows is given only if a pose fell that way, and its top might be lower, as one molecule's was by 0.25 eV. Its reaction on bare Si has these doubts. Another proposed path, which might be lower, came to nothing in DFT. Its binding on Si₃N₄ has these doubts. One of the face's protons moved to, or well towards, another atom under the bound molecule. The binding includes that, and no barrier to it was searched for. Its reaction on Si₃N₄ has these doubts. At its path's end the HCl has given its proton to another atom, so its desorption energy includes its forming again.", "r²SCAN+rVV10": 1.2, "rev-vdW-DF2": 2.1, "optB88-vdW": 1.3, "HSE06-D3(BJ)": 0.6}, {"member": "dried amorphous SiO₂, with strained, exposed Si and 1.4 free OH per nm²", "note": "By r²SCAN+rVV10, on bare Si the precursor is taken up by reacting (GeCl₄ → GeCl₃* + Cl*), at about 10^3 s⁻¹. On dried SiO₂ the precursor is taken up by reacting (GeCl₄ → GeCl₃* + Cl*, opening one of the face's Si–O bonds (one of its paths)), at about 10^-2 s⁻¹, or at about 10^0 s⁻¹ if the product of another path (GeCl₄ → GeCl₃* + Cl*, opening one of the face's Si–O bonds (one of its paths)), which can fall back, is used up at once. Its calculated uptake is at least tenfold faster on bare Si by all 4 methods. Its binding on bare Si has these doubts. The search for poses also met a reacted state (GeCl₄ → GeCl₂* + Cl* + Cl*) at about -4.9 eV in r²SCAN+rVV10, below the bound molecule and every product on the surface that is given. No path to it is given, so the molecule may be held more firmly than these values and rates suggest. Scissions were searched for within a row of dimers. One across the trough between two rows is given only if a pose fell that way, and its top might be lower, as one molecule's was by 0.25 eV. Its reaction on bare Si has these doubts. Another proposed path, which might be lower, came to nothing in DFT."}, {"member": "methylated amorphous SiO₂ (a model of SiOCH), with 2.8 Si–CH₃ and 1.4 OH per nm²", "note": "By r²SCAN+rVV10, on bare Si the precursor is taken up by reacting (GeCl₄ → GeCl₃* + Cl*), at about 10^3 s⁻¹. On SiOCH the precursor is taken up by reacting (O–H* + GeCl₄ → O–GeCl₃* + HCl), at about 10^-6 s⁻¹. Its calculated uptake is at least tenfold faster on bare Si by all 4 methods. Its binding on bare Si has these doubts. The search for poses also met a reacted state (GeCl₄ → GeCl₂* + Cl* + Cl*) at about -4.9 eV in r²SCAN+rVV10, below the bound molecule and every product on the surface that is given. No path to it is given, so the molecule may be held more firmly than these values and rates suggest. Scissions were searched for within a row of dimers. One across the trough between two rows is given only if a pose fell that way, and its top might be lower, as one molecule's was by 0.25 eV. Its reaction on bare Si has these doubts. Another proposed path, which might be lower, came to nothing in DFT.", "r²SCAN+rVV10": 9.3, "rev-vdW-DF2": 9.7, "optB88-vdW": 8.8, "HSE06-D3(BJ)": 9.7}]}, {"quantity": "the precursor's binding energy on the first clean surface less that on the second, in eV, which is negative where the first binds it more strongly", "methods_and_checks": ["Plane-wave PAW DFT, on periodic slabs. Learned potentials quenched any glass and proposed the poses and paths, and r²SCAN+rVV10 refined the lowest, so it gives the structures, bond lengths and charges. The other functionals' energies are single points on those structures, with hybrids only where the slab has a gap. A lower pose or path may exist, and only a few sorts of first reaction were searched. This method's transition states missed our check against measurements: r²SCAN+rVV10 put 18 of 19, mostly of small molecules on silicon and metals, lower against the gas than experiments do, and was off by 0.38 eV on average (76% of their mean size, or 3.7 decades in a rate at 250 °C), and rev-vdW-DF2 by 0.30 eV (59%). A second check judged r²SCAN+rVV10's mean errors by pass marks that we fixed beforehand. Its measurements are mostly of small molecules, and its desorptions mostly of weakly bound ones, near 200 K. The 55 free-energy barriers to desorption from metals were 22% off, mostly too high, which passes, but is no better than guessing one value for all (rev-vdW-DF2 was 30% off, mostly too low, and misses). Without Au and Ag r²SCAN+rVV10's error is 32%, which would miss. The 31 on bare oxides and graphite were 18% off, which passes (rev-vdW-DF2 was 29% off, and misses). The 20 prefactors of desorption were 1.5 decades off, mostly too high, which only just passes, but is no better than guessing one value for all. The 16 free-energy barriers to a first reaction on metals were 26% off, mostly too low, which misses (rev-vdW-DF2 was 26% off, mostly too low, and misses). The 14 free-energy barriers to a layer's decomposition on metals were 51% off, mostly too high, which misses, and is no better than guessing one value for all (rev-vdW-DF2 was 50% off, and misses). The worst was four times too high, in a perfect layer that left its fragments no free site, and 3 more layers gave no value. The 10 chances that a precursor reacts at a collision were 4.2 decades off, too high in 8, which misses, and is no better than guessing one value for all (rev-vdW-DF2 was 4.0 decades off, too high in 8, and misses). About half of those references are our estimates from the dose that saturates a face, whereas the calculation is for its best site. The 12 chances that H₂ or CH₄ reacts at a collision with a metal were 1.6 decades off, too high in 12, which passes (rev-vdW-DF2 was 1.0 decades off, too high in 10, and passes). The 43 full layers' densities were 27% off, which misses. On metals the outcome was right for 42 of 43 molecules that react on heating, and 18 of 27 that leave whole, which misses. Another 5 of its slowest cases hadn't ended. No rate was checked for a precursor of Mo, Ru or Hf, on a native oxide, or for any precursor on a layer. These are calculated steps on ideal slabs, and no forecast of whether or where a film grows, even where the methods agree. A rule that we built on such steps called 22 of 50 published cases of selective deposition rightly (44%), where always saying “no selectivity” gets 25."], "members": [{"member": "amorphous Al₂O₃ with 7.2 OH per nm²", "note": "Its binding on bare Si has these doubts. The search for poses also met a reacted state (GeCl₄ → GeCl₂* + Cl* + Cl*) at about -4.9 eV in r²SCAN+rVV10, below the bound molecule and every product on the surface that is given. No path to it is given, so the molecule may be held more firmly than these values and rates suggest. Scissions were searched for within a row of dimers. One across the trough between two rows is given only if a pose fell that way, and its top might be lower, as one molecule's was by 0.25 eV. Its binding on Al₂O₃ has these doubts. One of the face's protons moved to, or well towards, another atom under the bound molecule. The binding includes that, and no barrier to it was searched for.", "r²SCAN+rVV10": 0.46, "rev-vdW-DF2": 0.24, "optB88-vdW": 0.34, "HSE06-D3(BJ)": 0.37}, {"member": "amorphous SiO₂ with 4.1 OH per nm²", "note": "Its binding on bare Si has these doubts. The search for poses also met a reacted state (GeCl₄ → GeCl₂* + Cl* + Cl*) at about -4.9 eV in r²SCAN+rVV10, below the bound molecule and every product on the surface that is given. No path to it is given, so the molecule may be held more firmly than these values and rates suggest. Scissions were searched for within a row of dimers. One across the trough between two rows is given only if a pose fell that way, and its top might be lower, as one molecule's was by 0.25 eV.", "r²SCAN+rVV10": 0.16, "rev-vdW-DF2": 0.1, "optB88-vdW": 0.22, "HSE06-D3(BJ)": 0.12}, {"member": "amorphous Si₂N₂O with 1.7 NH₂, 3.4 OH and 3.4 NH per nm²", "note": "Its binding on bare Si has these doubts. The search for poses also met a reacted state (GeCl₄ → GeCl₂* + Cl* + Cl*) at about -4.9 eV in r²SCAN+rVV10, below the bound molecule and every product on the surface that is given. No path to it is given, so the molecule may be held more firmly than these values and rates suggest. Scissions were searched for within a row of dimers. One across the trough between two rows is given only if a pose fell that way, and its top might be lower, as one molecule's was by 0.25 eV. Its binding on Si₂N₂O has these doubts. One of the face's protons moved to, or well towards, another atom under the bound molecule. The binding includes that, and no barrier to it was searched for.", "r²SCAN+rVV10": 0.29, "rev-vdW-DF2": 0.16, "optB88-vdW": 0.22, "HSE06-D3(BJ)": 0.18}, {"member": "amorphous Si₃N₄ with 4.3 NH₂ and 4.3 NH per nm²", "note": "Its binding on bare Si has these doubts. The search for poses also met a reacted state (GeCl₄ → GeCl₂* + Cl* + Cl*) at about -4.9 eV in r²SCAN+rVV10, below the bound molecule and every product on the surface that is given. No path to it is given, so the molecule may be held more firmly than these values and rates suggest. Scissions were searched for within a row of dimers. One across the trough between two rows is given only if a pose fell that way, and its top might be lower, as one molecule's was by 0.25 eV. Its binding on Si₃N₄ has these doubts. One of the face's protons moved to, or well towards, another atom under the bound molecule. The binding includes that, and no barrier to it was searched for.", "r²SCAN+rVV10": 0.66, "rev-vdW-DF2": 0.58, "optB88-vdW": 0.61, "HSE06-D3(BJ)": 0.7}, {"member": "dried amorphous SiO₂, with strained, exposed Si and 1.4 free OH per nm²", "note": "Its binding on bare Si has these doubts. The search for poses also met a reacted state (GeCl₄ → GeCl₂* + Cl* + Cl*) at about -4.9 eV in r²SCAN+rVV10, below the bound molecule and every product on the surface that is given. No path to it is given, so the molecule may be held more firmly than these values and rates suggest. Scissions were searched for within a row of dimers. One across the trough between two rows is given only if a pose fell that way, and its top might be lower, as one molecule's was by 0.25 eV.", "r²SCAN+rVV10": 0.12, "rev-vdW-DF2": 0.02, "optB88-vdW": 0.15, "HSE06-D3(BJ)": 0.07}, {"member": "methylated amorphous SiO₂ (a model of SiOCH), with 2.8 Si–CH₃ and 1.4 OH per nm²", "note": "Its binding on bare Si has these doubts. The search for poses also met a reacted state (GeCl₄ → GeCl₂* + Cl* + Cl*) at about -4.9 eV in r²SCAN+rVV10, below the bound molecule and every product on the surface that is given. No path to it is given, so the molecule may be held more firmly than these values and rates suggest. Scissions were searched for within a row of dimers. One across the trough between two rows is given only if a pose fell that way, and its top might be lower, as one molecule's was by 0.25 eV.", "r²SCAN+rVV10": 0.02, "rev-vdW-DF2": -0.04, "optB88-vdW": 0.03, "HSE06-D3(BJ)": -0.04}]}]}